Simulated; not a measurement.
{"formula": "C10H8CoN14", "space_group": "C2/c", "property": "refractive index and optical absorption", "method": {"name": "r²SCAN+rVV10 by independent particles, moved to HSE06's gap, without excitons, local fields, phonons or spin–orbit coupling", "program": "dft", "known_error": "We have no test on magnets, and in our tests on 54 other crystals with direct gaps over 1.2 eV, it missed the refractive index measured below the gap by 3% on average."}, "notes": ["HSE06 can open a false gap in a magnetic chalcogenide, pnictide or intermetallic compound of V, Cr, Fe, Co or Ni that is really a metal, or make a real gap far too wide: in one of our tests three times the measured one.", "The onsets share the error of HSE06's gap. In our tests on 44 magnetic insulators of 3d metals, HSE06 missed the measured gap, mostly an edge of absorption, by 0.7 eV on average, and was usually too wide.", "The remaining notes are on the crystal's structure and ground state.", "Without a U, the gap in r²SCAN+rVV10 of a compound with moments on an open d shell can be several times too narrow.", "r²SCAN+rVV10 can choose the wrong magnetic order, or give one to a crystal that really has none."], "caution": "Some of these results are doubtful; see the notes after them.", "structure": {"cell": {"a": 14.563, "b": 8.767, "c": 13.333, "beta": 119.99}, "sites": [["Co", "4c", 0.25, 0.25, 0], ["C", "8f", 0.0297, 0.1154, 0.8939], ["C", "8f", 0.0483, 0.0025, 0.6522], ["C", "8f", 0.0811, 0.1749, 0.4116], ["C", "8f", 0.1307, 0.4212, 0.7561], ["C", "8f", 0.1385, 0.4377, 0.1167], ["N", "8f", 0.0242, 0.143, 0.1448], ["N", "8f", 0.087, 0.4847, 0.6552], ["N", "8f", 0.1101, 0.3207, 0.425], ["N", "8f", 0.1312, 0.076, 0.9446], ["N", "8f", 0.1594, 0.0685, 0.4553], ["N", "8f", 0.1587, 0.3575, 0.8435], ["N", "8f", 0.1754, 0.3667, 0.0719], ["H", "8f", 0.0129, 0.2359, 0.8905], ["H", "8f", 0.0526, 0.401, 0.3945], ["H", "8f", 0.132, 0.033, 0.6972], ["H", "8f", 0.1875, 0.3542, 0.4655]], "relaxed_in": "r²SCAN+rVV10", "starting_structure": "a measured one from the Crystallography Open Database"}, "values": {"refractive_index_at_long_wavelengths": 1.75, "electronic_permittivity": 3.07, "refractive_index_at_589_nm": 1.79, "refractive_index_at_589_nm_by_polarisation": {"at 12° from c": 1.73, "at 18° from a": 1.78, "along b": 1.87}, "birefringence_at_long_wavelengths": 0.127, "birefringence_at_589_nm": 0.138, "abbe_number": 24, "onset_of_direct_absorption_at_1_per_μm_eV": 3.89, "onset_above_band_gap_eV": 0.42, "onset_of_direct_absorption_at_10_per_μm_eV": 3.93, "direct_absorption_at_589_nm_per_μm": 0, "efficiency_of_an_ideal_solar_cell_0.5_μm_thick_by_direct_absorption_percent": 0.3}, "ground_state": {"method": "r²SCAN+rVV10", "program": "dft", "energy_above_hull_meV_per_atom": 269, "magnetic_order": "antiferromagnetic", "kind_of_order_is_decided_in_this_method": false}, "notes_on_the_results": {"notes": ["Every transition is moved up by 1.96 eV, which makes the least direct gap 3.50 eV, as in HSE06. The band gap in HSE06 is 3.46 eV, and without phonons nothing is absorbed between the two.", "The transition across r²SCAN+rVV10's least direct gap, at Γ, is forbidden or nearly so: its Kane energy 2|p|²/m is under 0.01 eV. No transition at that point up to 3.0 eV higher has a mean Kane energy of 1 eV.", "Direct absorption that is under 1 per μm, but can still matter in a thick piece, begins at the least direct gap of 3.50 eV.", "Some polarisation reaches 1 per μm at 3.68 eV, and each has done so by 3.89 eV. But they don't all reach it at once until 4.07 eV.", "Up to 10 eV, the mean ε₂, smoothed by 0.1 eV, has 5 peaks, of which the lowest in energy and the most prominent are 1.1 at 4.0 eV, 2.6 at 4.8 eV, 5.0 at 6.7 eV and 4.0 at 8.3 eV.", "The shift exceeds the gap that it corrects, so the strength of the absorption near the edge is uncertain. Where that absorption is strong, the index is uncertain too, even at long wavelengths. In a magnet one shift for all transitions is crude, and those within an ion's own shell, which colour many such crystals, are missing. Local fields would lower the index and the absorption most for light polarised perpendicular to its layers. In our tests on four layered semiconductors, that index less the one within the layers was 0.2 to 0.6 too high, so a large birefringence may be half the real one, and a small one many times too small or of the wrong sign.", "The remaining notes are on the crystal's structure and ground state.", "The magnetic order is undecided, since the lowest states are too close to rank with confidence.", "The gap depends on the order: in r²SCAN+rVV10 and on the same k-points, another state, with a net moment of 3.0 μB per formula unit, has a gap that is 0.28 eV narrower."]}, "run_times": {"this_property": ["HSE06 single point with band energies (66 atoms, 15 k-points, bands at 6 k-points, spin-polarised): 1.7 min on 32 vCPUs (AMD EPYC).", "r²SCAN+rVV10 single point with independent-particle optics (66 atoms, 63 k-points, 315 bands, k·p interpolation between the k-points, spin-polarised): 4.1 min on 16 vCPUs (AMD EPYC).", "r²SCAN+rVV10 single point with independent-particle optics (66 atoms, 63 k-points, 1 k-point for the optics, 98 empty bands, spin-polarised): 4.8 min on 16 vCPUs (AMD EPYC).", "Together these used 3.3 vCPU-hours."]}}